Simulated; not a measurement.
{"formula": "MgWPt6", "space_group": "Fm-3m", "property": "orbital make-up of the electronic states", "method": {"name": "r²SCAN, with Löwdin's projections of the states", "program": "our DFT code", "known_error": "In our tests on 61 crystals, our DFT code and VASP agreed within 0.05 eV on a centre and 1 point on a share nine times in ten, but another choice of orbitals often changes a share by 10 to 60% of itself, and typically moves a centre by 0.1 eV, or by 0.3 for an early metal's d and 0.7 for a metal's p."}, "notes": ["Our DFT code projects the states on free atoms' orbitals, made orthogonal by Löwdin's method, and our own script averages over energy, so counts and shares are approximate.", "A shell's centre is the mean energy of the middle 80% of its filled states, over all its element's atoms, and its marks are the means around their 10% and 90% points. Its count includes its share of the bonds, so a formally empty shell has one too.", "Energies are from the Fermi level, and states are counted down to −12 eV, or −17 for W 5d. A shell may have gaps between its marks, so its centre is a mean and needn't be a level. Weight in a distant band can pull a mark far out, and the centre too.", "Densities of states are of both spins, and are converged to about 5%, except beside narrow peaks and in dips. Those at the Fermi level are averaged over about 0.1 eV, so beside a steep edge they take in its tail.", "The rest of the states lies in shells that aren't named, such as most elements' outer s, or in no orbital, as between the atoms. Most metals' empty p shells aren't projected on, so their neighbours' counts and shares take in part of that weight.", "These states are calculated without spin–orbit coupling, which would split Pt 5d and W 5d."], "values": {"filled_shells": {"W 5d": {"electrons_per_atom": 4.8, "centre_eV": -3.9, "lower_mark_eV": -6.9, "upper_mark_eV": -0.7}, "Pt 5d": {"electrons_per_atom": 9.0, "centre_eV": -3.95, "lower_mark_eV": -6.4, "upper_mark_eV": -1.4}}, "states_at_the_fermi_level_per_eV_per_atom": 0.67, "mean_states_per_eV_per_atom_in_ranges_from_the_fermi_level": {"−1.5 to 0 eV": 0.55, "−0.3 to 0 eV": 0.46, "0 to 0.3 eV": 0.92, "0 to 1.5 eV": 0.68}, "shares_at_the_fermi_level_percent": {"Pt 5d": 55, "W 5d": 38, "the rest": 7}, "states_at_the_fermi_level_per_eV_per_atom_of_its_element": {"W 5d": 2.05, "Pt 5d": 0.49}}, "structure": {"cell": {"a": 7.855}, "sites": [["Mg", "4a", 0, 0, 0], ["W", "4b", 0.5, 0.5, 0.5], ["Pt", "24d", 0, 0.25, 0.25]], "relaxed_in": "r²SCAN", "starting_structure": "a calculated one, made by putting other elements into a structure from the Materials Project or the Crystallography Open Database and relaxing it with the learned potential PET-OMat"}, "ground_state": {"method": "r²SCAN", "program": "our DFT code", "energy_above_hull_meV_per_atom": 12, "magnetic_order": "none"}, "notes_on_the_results": {"notes": ["Within 1.5 eV of the Fermi level the density of states, per eV and atom and averaged over about 0.1 eV, is highest (1.01) at +0.15 eV. It stays above half of that from −0.08 to +0.83 eV. Within 1.5 eV of the Fermi level it is lowest (0.44) at −1.05 eV.", "The remaining notes are on the crystal's structure and ground state.", "The crystal lies 12 meV per atom above another structure of this formula, one from OQMD in space group P4/mmm."]}, "run_times": {"this_property": ["Our DFT code, r²SCAN single point with density of states (8 atoms, 8×8×8 k-mesh, 15×15×15 k-mesh for the density of states): 24 s on 4 vCPUs (AMD EPYC)."]}}